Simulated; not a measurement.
{"formula": "PdAs2", "space_group": "C2/c", "property": "refractive index and optical absorption", "method": {"name": "r²SCAN by independent particles, moved to HSE06's gap, without excitons, local fields, phonons or spin–orbit coupling", "program": "dft", "known_error": "In our tests on 54 crystals with direct gaps over 1.2 eV, it missed the refractive index measured below the gap by 3% on average, while Abbe numbers were about a quarter too high, and absorption near the edge was often only half the measured."}, "notes": ["The onsets share the error of HSE06's gap. In our tests on nine compounds of Pd, Pt or Ir without moments, none an oxide, fluoride or chloride, HSE06 missed the measured gap by 0.3 eV on average, either way.", "Coordinates of k are in the reciprocal axes of the conventional cell."], "caution": "The crystal's structure or ground state is in some doubt; see the notes after the results.", "structure": {"cell": {"a": 7.159, "b": 6.207, "c": 6.223, "beta": 120.17}, "sites": [["Pd", "4c", 0.25, 0.25, 0], ["As", "8f", 0.1958, 0.1154, 0.3337]], "relaxed_in": "r²SCAN", "starting_structure": "a calculated one from the Alexandria database"}, "values": {"refractive_index_at_long_wavelengths": 4.46, "electronic_permittivity": 19.9, "refractive_index_at_589_nm": 4.43, "refractive_index_at_589_nm_by_polarisation": {"at 3° from a": 4.11, "along b": 4.36, "nearly perpendicular to the ab plane": 4.82}, "birefringence_at_long_wavelengths": 0.825, "birefringence_at_589_nm": 0.707, "abbe_number": null, "onset_of_direct_absorption_at_1_per_μm_eV": 0.92, "onset_above_band_gap_eV": 0.14, "onset_of_direct_absorption_at_10_per_μm_eV": 1.28, "direct_absorption_at_589_nm_per_μm": 37, "efficiency_of_an_ideal_solar_cell_0.5_μm_thick_by_direct_absorption_percent": 23.6}, "ground_state": {"method": "r²SCAN", "program": "dft", "energy_above_hull_meV_per_atom": 14, "magnetic_order": "none"}, "notes_on_the_results": {"notes": ["Every transition is moved up by 0.26 eV, which makes the least direct gap 0.92 eV, as in HSE06. The band gap in HSE06 is 0.78 eV, and without phonons nothing is absorbed between the two.", "The transition across r²SCAN's least direct gap, at a point near k = (0.32, 0.49, −0.43), is allowed: its Kane energy 2|p|²/m is 3.55 eV, as a mean over polarisations.", "Some polarisation reaches 1 per μm at 0.92 eV, and at 1.26 eV all of them do, a spread of 0.34 eV. The first polarisation lies along b and the last nearly perpendicular to the bc plane, 90° apart.", "Up to 8 eV, the mean ε₂, smoothed by 0.1 eV, has a peak of 23 at 3.0 eV.", "Light of 589 nm lies above the direct gap, so the index there is the real part of a complex one, which we haven't tested and which can change fast with the wavelength. The mean index doesn't rise from 656 nm to 486, where it is 4.61 and 4.52, so it has no Abbe number.", "Sunlight (AM1.5G) offers 55.9 mA/cm² above the band gap of 0.78 eV, of which a film 500 nm thick on a mirror, with no reflection at its front, absorbs 51.9 by direct transitions. With only the radiative loss of a perfect absorber with that gap, a film's efficiency would be 23.6%.", "The remaining notes are on the crystal's structure and ground state.", "The crystal lies 14 meV per atom above another structure of this formula, a measured one (COD 9012346) in space group Pa-3.", "At its size, the gap in r²SCAN is typically 20 to 40% too narrow, by our tests, and can be under half the real one."]}, "run_times": {"this_property": ["HSE06 single point with band energies (6 atoms, 147 k-points, bands at 8 k-points): 18 s on 16 vCPUs (AMD EPYC).", "r²SCAN single point with independent-particle optics (6 atoms, 300 k-points, 150-point k-mesh for the optics, 82 bands, k·p interpolation between the k-points): 60 s on 4 vCPUs (AMD EPYC).", "r²SCAN single point with independent-particle optics (6 atoms, 300 k-points, 1 k-point for the optics, 20 empty bands): 20 s on 4 vCPUs (AMD EPYC).", "Together these used 10 vCPU-minutes."]}}